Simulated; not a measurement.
{"formula": "Al2O3", "space_group": "C2/m", "property": "infrared spectrum", "method": {"name": "r²SCAN, from the harmonic vibrations at Γ and the Born charges", "program": "dft", "known_error": "In our tests of r²SCAN on 200 measured infrared and Raman lines of 41 crystals, half of the frequencies were within 1.6% and nine in ten within 7%, soft ones worst, but no intensity was compared with a measurement."}, "notes": ["By symmetry, the optical modes are 34Ag + 23Bg, seen in Raman spectra alone; and 25Au + 35Bu, seen in infrared spectra alone.", "Only a few kinds of bond are examined in naming a mode's motion, so it may also stretch others.", "The lines are at their harmonic, transverse frequencies. Stability away from Γ wasn't calculated. Intensities are areas, averaged over directions and for a mole of the formula as it's written. A relative one has the largest as 100, and is null where symmetry forbids the line. Brackets give the direction of the field that is absorbed. Only the main shares of the kinetic energy are given.", "The remaining notes are on the crystal's structure and ground state.", "A crystal with this formula and space group has been made, but this one began from another, predicted structure, and needn't have the same arrangement of atoms.", "The gap in r²SCAN is typically 20 to 30% too narrow, by our tests."], "values": {"infrared_active_lines": 60, "strongest_line_cm-1": 499, "its_intensity_km_per_mol": 408, "total_intensity_km_per_mol": 3881, "highest_polar_longitudinal_frequency_cm-1": 950, "lines": [{"frequency_cm-1": 102, "symmetry": "Ag", "relative_intensity": null, "raman_active": true, "kinetic_energy": "Al 55%, O 45%"}, {"frequency_cm-1": 108, "symmetry": "Bg", "relative_intensity": null, "raman_active": true, "kinetic_energy": "Al 54%, O 46%"}, {"frequency_cm-1": 140, "symmetry": "Au (∥ b)", "relative_intensity": 0, "raman_active": false, "kinetic_energy": "Al 55%, O 45%"}, {"frequency_cm-1": 140, "symmetry": "Bu (⊥ b)", "relative_intensity": 0, "raman_active": false, "kinetic_energy": "Al 52%, O 48%"}, {"frequency_cm-1": 206, "symmetry": "Ag", "relative_intensity": null, "raman_active": true, "kinetic_energy": "Al 54%, O 46%"}, {"frequency_cm-1": 211, "symmetry": "Bg", "relative_intensity": null, "raman_active": true, "kinetic_energy": "Al 62%, O 38%"}, {"frequency_cm-1": 229, "symmetry": "Ag", "relative_intensity": null, "raman_active": true, "kinetic_energy": "Al 57%, O 43%"}, {"frequency_cm-1": 240, "symmetry": "Au (∥ b)", "relative_intensity": 1, "raman_active": false, "kinetic_energy": "Al 69%, O 31%"}, {"frequency_cm-1": 241, "symmetry": "Bu (⊥ b)", "relative_intensity": 2, "raman_active": false, "kinetic_energy": "Al 76%, O 24%"}, {"frequency_cm-1": 251, "symmetry": "Bg", "relative_intensity": null, "raman_active": true, "kinetic_energy": "Al 71%, O 29%"}, {"frequency_cm-1": 258, "symmetry": "Au (∥ b)", "relative_intensity": 0, "raman_active": false, "kinetic_energy": "Al 74%, O 26%"}, {"frequency_cm-1": 266, "symmetry": "Au (∥ b)", "relative_intensity": 1, "raman_active": false, "kinetic_energy": "Al 74%, O 26%"}, {"frequency_cm-1": 270, "symmetry": "Bu (⊥ b)", "relative_intensity": 0, "raman_active": false, "kinetic_energy": "Al 56%, O 44%"}, {"frequency_cm-1": 276, "symmetry": "Ag", "relative_intensity": null, "raman_active": true, "kinetic_energy": "O 63%, Al 37%"}, {"frequency_cm-1": 276, "symmetry": "Bg", "relative_intensity": null, "raman_active": true, "kinetic_energy": "O 55%, Al 45%"}, {"frequency_cm-1": 282, "symmetry": "Au (∥ b)", "relative_intensity": 0, "raman_active": false, "kinetic_energy": "O 54%, Al 46%"}, {"frequency_cm-1": 284, "symmetry": "Bu (⊥ b)", "relative_intensity": 7, "raman_active": false, "kinetic_energy": "Al 58%, O 42%"}, {"frequency_cm-1": 290, "symmetry": "Ag", "relative_intensity": null, "raman_active": true, "kinetic_energy": "Al 53%, O 47%"}, {"frequency_cm-1": 300, "symmetry": "Bg", "relative_intensity": null, "raman_active": true, "kinetic_energy": "O 70%, Al 30%"}, {"frequency_cm-1": 307, "symmetry": "Bu (⊥ b)", "relative_intensity": 1, "raman_active": false, "kinetic_energy": "Al 67%, O 33%"}, {"frequency_cm-1": 309, "symmetry": "Au (∥ b)", "relative_intensity": 0, "raman_active": false, "kinetic_energy": "Al 70%, O 30%"}, {"frequency_cm-1": 315, "symmetry": "Ag", "relative_intensity": null, "raman_active": true, "kinetic_energy": "Al 67%, O 33%"}, {"frequency_cm-1": 316, "symmetry": "Bg", "relative_intensity": null, "raman_active": true, "kinetic_energy": "Al 64%, O 36%"}, {"frequency_cm-1": 318, "symmetry": "Bu (⊥ b)", "relative_intensity": 9, "raman_active": false, "kinetic_energy": "O 56%, Al 44%"}, {"frequency_cm-1": 325, "symmetry": "Au (∥ b)", "relative_intensity": 0, "raman_active": false, "kinetic_energy": "O 59%, Al 41%"}, {"frequency_cm-1": 331, "symmetry": "Bu (⊥ b)", "relative_intensity": 0, "raman_active": false, "kinetic_energy": "Al 73%, O 27%"}, {"frequency_cm-1": 331, "symmetry": "Bg", "relative_intensity": null, "raman_active": true, "kinetic_energy": "Al 67%, O 33%"}, {"frequency_cm-1": 331, "symmetry": "Ag", "relative_intensity": null, "raman_active": true, "kinetic_energy": "Al 68%, O 32%"}, {"frequency_cm-1": 343, "symmetry": "Ag", "relative_intensity": null, "raman_active": true, "kinetic_energy": "O 63%, Al 37%"}, {"frequency_cm-1": 345, "symmetry": "Au (∥ b)", "relative_intensity": 0, "raman_active": false, "kinetic_energy": "Al 77%, O 23%"}, {"frequency_cm-1": 350, "symmetry": "Bu (⊥ b)", "relative_intensity": 18, "raman_active": false, "kinetic_energy": "Al 66%, O 34%"}, {"frequency_cm-1": 351, "symmetry": "Bg", "relative_intensity": null, "raman_active": true, "kinetic_energy": "O 88%"}, {"frequency_cm-1": 352, "symmetry": "Ag", "relative_intensity": null, "raman_active": true, "kinetic_energy": "O 67%, Al 33%"}, {"frequency_cm-1": 365, "symmetry": "Ag", "relative_intensity": null, "raman_active": true, "kinetic_energy": "Al 67%, O 33%"}, {"frequency_cm-1": 371, "symmetry": "Bu (⊥ b)", "relative_intensity": 8, "raman_active": false, "kinetic_energy": "Al 67%, O 33%"}, {"frequency_cm-1": 380, "symmetry": "Au (∥ b)", "relative_intensity": 8, "raman_active": false, "kinetic_energy": "O 83%, Al 17%"}, {"frequency_cm-1": 384, "symmetry": "Bg", "relative_intensity": null, "raman_active": true, "kinetic_energy": "O 92%"}, {"frequency_cm-1": 386, "symmetry": "Au (∥ b)", "relative_intensity": 0, "raman_active": false, "kinetic_energy": "Al 63%, O 37%"}, {"frequency_cm-1": 392, "symmetry": "Ag", "relative_intensity": null, "raman_active": true, "kinetic_energy": "Al 75%, O 25%"}, {"frequency_cm-1": 404, "symmetry": "Bu (⊥ b)", "relative_intensity": 59, "raman_active": false, "kinetic_energy": "O 61%, Al 39%"}, {"frequency_cm-1": 405, "symmetry": "Ag", "relative_intensity": null, "raman_active": true, "kinetic_energy": "O 67%, Al 33%"}, {"frequency_cm-1": 407, "symmetry": "Bu (⊥ b)", "relative_intensity": 5, "raman_active": false, "kinetic_energy": "O 57%, Al 43%"}, {"frequency_cm-1": 408, "symmetry": "Au (∥ b)", "relative_intensity": 27, "raman_active": false, "kinetic_energy": "O 87%"}, {"frequency_cm-1": 409, "symmetry": "Bg", "relative_intensity": null, "raman_active": true, "kinetic_energy": "O 87%"}, {"frequency_cm-1": 416, "symmetry": "Ag", "relative_intensity": null, "raman_active": true, "kinetic_energy": "O 81%, Al 19%"}, {"frequency_cm-1": 419, "symmetry": "Bg", "relative_intensity": null, "raman_active": true, "kinetic_energy": "O 96%"}, {"frequency_cm-1": 419, "symmetry": "Bu (⊥ b)", "relative_intensity": 26, "raman_active": false, "kinetic_energy": "O 80%, Al 20%"}, {"frequency_cm-1": 424, "symmetry": "Au (∥ b)", "relative_intensity": 2, "raman_active": false, "kinetic_energy": "O 67%, Al 33%"}, {"frequency_cm-1": 431, "symmetry": "Ag", "relative_intensity": null, "raman_active": true, "kinetic_energy": "O 54%, Al 46%"}, {"frequency_cm-1": 440, "symmetry": "Bg", "relative_intensity": null, "raman_active": true, "kinetic_energy": "O 85%"}, {"frequency_cm-1": 448, "symmetry": "Bu (⊥ b)", "relative_intensity": 0, "raman_active": false, "kinetic_energy": "O 77%, Al 23%"}, {"frequency_cm-1": 467, "symmetry": "Au (∥ b)", "relative_intensity": 10, "raman_active": false, "kinetic_energy": "O 89%", "motion": "stretches Al–O"}, {"frequency_cm-1": 469, "symmetry": "Ag", "relative_intensity": null, "raman_active": true, "kinetic_energy": "O 66%, Al 34%"}, {"frequency_cm-1": 476, "symmetry": "Bu (⊥ b)", "relative_intensity": 8, "raman_active": false, "kinetic_energy": "O 79%, Al 21%", "motion": "stretches Al–O"}, {"frequency_cm-1": 479, "symmetry": "Bg", "relative_intensity": null, "raman_active": true, "kinetic_energy": "O 69%, Al 31%"}, {"frequency_cm-1": 490, "symmetry": "Au (∥ b)", "relative_intensity": 61, "raman_active": false, "kinetic_energy": "O 63%, Al 37%", "motion": "stretches Al–O"}, {"frequency_cm-1": 496, "symmetry": "Ag", "relative_intensity": null, "raman_active": true, "kinetic_energy": "O 76%, Al 24%", "motion": "stretches Al–O"}, {"frequency_cm-1": 498, "symmetry": "Ag", "relative_intensity": null, "raman_active": true, "kinetic_energy": "O 57%, Al 43%", "motion": "stretches Al–O"}, {"frequency_cm-1": 499, "symmetry": "Au (∥ b)", "relative_intensity": 100, "raman_active": false, "kinetic_energy": "O 64%, Al 36%", "motion": "stretches Al–O"}, {"frequency_cm-1": 502, "symmetry": "Bg", "relative_intensity": null, "raman_active": true, "kinetic_energy": "O 59%, Al 41%", "motion": "stretches Al–O"}, {"frequency_cm-1": 502, "symmetry": "Bu (⊥ b)", "relative_intensity": 43, "raman_active": false, "kinetic_energy": "O 57%, Al 43%"}, {"frequency_cm-1": 512, "symmetry": "Bu (⊥ b)", "relative_intensity": 77, "raman_active": false, "kinetic_energy": "O 62%, Al 38%"}, {"frequency_cm-1": 522, "symmetry": "Au (∥ b)", "relative_intensity": 4, "raman_active": false, "kinetic_energy": "O 61%, Al 39%", "motion": "stretches Al–O"}, {"frequency_cm-1": 523, "symmetry": "Bu (⊥ b)", "relative_intensity": 76, "raman_active": false, "kinetic_energy": "O 53%, Al 47%", "motion": "stretches Al–O"}, {"frequency_cm-1": 532, "symmetry": "Bu (⊥ b)", "relative_intensity": 32, "raman_active": false, "kinetic_energy": "O 51%, Al 49%"}, {"frequency_cm-1": 543, "symmetry": "Ag", "relative_intensity": null, "raman_active": true, "kinetic_energy": "O 80%, Al 20%"}, {"frequency_cm-1": 556, "symmetry": "Ag", "relative_intensity": null, "raman_active": true, "kinetic_energy": "O 65%, Al 35%"}, {"frequency_cm-1": 560, "symmetry": "Bg", "relative_intensity": null, "raman_active": true, "kinetic_energy": "O 60%, Al 40%"}, {"frequency_cm-1": 566, "symmetry": "Bu (⊥ b)", "relative_intensity": 15, "raman_active": false, "kinetic_energy": "O 56%, Al 44%", "motion": "stretches Al–O"}, {"frequency_cm-1": 567, "symmetry": "Bg", "relative_intensity": null, "raman_active": true, "kinetic_energy": "O 66%, Al 34%", "motion": "stretches Al–O"}, {"frequency_cm-1": 569, "symmetry": "Ag", "relative_intensity": null, "raman_active": true, "kinetic_energy": "O 78%, Al 22%", "motion": "stretches Al–O"}, {"frequency_cm-1": 575, "symmetry": "Au (∥ b)", "relative_intensity": 0, "raman_active": false, "kinetic_energy": "O 72%, Al 28%", "motion": "stretches Al–O"}, {"frequency_cm-1": 578, "symmetry": "Bg", "relative_intensity": null, "raman_active": true, "kinetic_energy": "O 62%, Al 38%", "motion": "stretches Al–O"}, {"frequency_cm-1": 580, "symmetry": "Au (∥ b)", "relative_intensity": 0, "raman_active": false, "kinetic_energy": "O 71%, Al 29%", "motion": "stretches Al–O"}, {"frequency_cm-1": 585, "symmetry": "Au (∥ b)", "relative_intensity": 0, "raman_active": false, "kinetic_energy": "O 74%, Al 26%", "motion": "stretches Al–O"}, {"frequency_cm-1": 585, "symmetry": "Bu (⊥ b)", "relative_intensity": 2, "raman_active": false, "kinetic_energy": "O 72%, Al 28%"}, {"frequency_cm-1": 591, "symmetry": "Bg", "relative_intensity": null, "raman_active": true, "kinetic_energy": "O 61%, Al 39%", "motion": "stretches Al–O"}, {"frequency_cm-1": 595, "symmetry": "Ag", "relative_intensity": null, "raman_active": true, "kinetic_energy": "Al 56%, O 44%", "motion": "stretches Al–O"}, {"frequency_cm-1": 602, "symmetry": "Au (∥ b)", "relative_intensity": 8, "raman_active": false, "kinetic_energy": "O 77%, Al 23%"}, {"frequency_cm-1": 604, "symmetry": "Ag", "relative_intensity": null, "raman_active": true, "kinetic_energy": "O 73%, Al 27%", "motion": "stretches Al–O"}, {"frequency_cm-1": 606, "symmetry": "Bg", "relative_intensity": null, "raman_active": true, "kinetic_energy": "O 74%, Al 26%", "motion": "stretches Al–O"}, {"frequency_cm-1": 607, "symmetry": "Bu (⊥ b)", "relative_intensity": 3, "raman_active": false, "kinetic_energy": "O 57%, Al 43%"}, {"frequency_cm-1": 617, "symmetry": "Bu (⊥ b)", "relative_intensity": 0, "raman_active": false, "kinetic_energy": "Al 75%, O 25%", "motion": "stretches Al–O"}, {"frequency_cm-1": 631, "symmetry": "Au (∥ b)", "relative_intensity": 2, "raman_active": false, "kinetic_energy": "O 59%, Al 41%"}, {"frequency_cm-1": 631, "symmetry": "Ag", "relative_intensity": null, "raman_active": true, "kinetic_energy": "O 83%, Al 17%", "motion": "stretches Al–O"}, {"frequency_cm-1": 631, "symmetry": "Bu (⊥ b)", "relative_intensity": 8, "raman_active": false, "kinetic_energy": "Al 74%, O 26%", "motion": "stretches Al–O"}, {"frequency_cm-1": 634, "symmetry": "Bu (⊥ b)", "relative_intensity": 2, "raman_active": false, "kinetic_energy": "O 67%, Al 33%", "motion": "stretches Al–O"}, {"frequency_cm-1": 640, "symmetry": "Ag", "relative_intensity": null, "raman_active": true, "kinetic_energy": "Al 86%", "motion": "stretches Al–O"}, {"frequency_cm-1": 643, "symmetry": "Bu (⊥ b)", "relative_intensity": 62, "raman_active": false, "kinetic_energy": "O 68%, Al 32%", "motion": "stretches Al–O"}, {"frequency_cm-1": 645, "symmetry": "Au (∥ b)", "relative_intensity": 10, "raman_active": false, "kinetic_energy": "Al 67%, O 33%", "motion": "stretches Al–O"}, {"frequency_cm-1": 648, "symmetry": "Bg", "relative_intensity": null, "raman_active": true, "kinetic_energy": "O 80%, Al 20%", "motion": "stretches Al–O"}, {"frequency_cm-1": 654, "symmetry": "Ag", "relative_intensity": null, "raman_active": true, "kinetic_energy": "O 70%, Al 30%"}, {"frequency_cm-1": 656, "symmetry": "Bu (⊥ b)", "relative_intensity": 28, "raman_active": false, "kinetic_energy": "O 69%, Al 31%", "motion": "stretches Al–O"}, {"frequency_cm-1": 663, "symmetry": "Au (∥ b)", "relative_intensity": 18, "raman_active": false, "kinetic_energy": "O 76%, Al 24%"}, {"frequency_cm-1": 667, "symmetry": "Bu (⊥ b)", "relative_intensity": 9, "raman_active": false, "kinetic_energy": "O 53%, Al 47%", "motion": "stretches Al–O"}, {"frequency_cm-1": 676, "symmetry": "Ag", "relative_intensity": null, "raman_active": true, "kinetic_energy": "O 75%, Al 25%", "motion": "stretches Al–O"}, {"frequency_cm-1": 679, "symmetry": "Bu (⊥ b)", "relative_intensity": 33, "raman_active": false, "kinetic_energy": "Al 52%, O 48%", "motion": "stretches Al–O"}, {"frequency_cm-1": 684, "symmetry": "Ag", "relative_intensity": null, "raman_active": true, "kinetic_energy": "O 72%, Al 28%", "motion": "stretches Al–O"}, {"frequency_cm-1": 688, "symmetry": "Ag", "relative_intensity": null, "raman_active": true, "kinetic_energy": "O 73%, Al 27%", "motion": "stretches Al–O"}, {"frequency_cm-1": 690, "symmetry": "Bg", "relative_intensity": null, "raman_active": true, "kinetic_energy": "O 69%, Al 31%"}, {"frequency_cm-1": 707, "symmetry": "Bu (⊥ b)", "relative_intensity": 3, "raman_active": false, "kinetic_energy": "O 72%, Al 28%", "motion": "stretches Al–O"}, {"frequency_cm-1": 749, "symmetry": "Bu (⊥ b)", "relative_intensity": 28, "raman_active": false, "kinetic_energy": "O 72%, Al 28%", "motion": "stretches Al–O"}, {"frequency_cm-1": 764, "symmetry": "Ag", "relative_intensity": null, "raman_active": true, "kinetic_energy": "O 91%", "motion": "stretches Al–O"}, {"frequency_cm-1": 773, "symmetry": "Bu (⊥ b)", "relative_intensity": 4, "raman_active": false, "kinetic_energy": "O 86%", "motion": "stretches Al–O"}, {"frequency_cm-1": 790, "symmetry": "Ag", "relative_intensity": null, "raman_active": true, "kinetic_energy": "O 76%, Al 24%", "motion": "stretches Al–O"}, {"frequency_cm-1": 799, "symmetry": "Au (∥ b)", "relative_intensity": 45, "raman_active": false, "kinetic_energy": "O 71%, Al 29%", "motion": "stretches Al–O"}, {"frequency_cm-1": 801, "symmetry": "Bg", "relative_intensity": null, "raman_active": true, "kinetic_energy": "O 71%, Al 29%", "motion": "stretches Al–O"}, {"frequency_cm-1": 804, "symmetry": "Au (∥ b)", "relative_intensity": 25, "raman_active": false, "kinetic_energy": "O 75%, Al 25%", "motion": "stretches Al–O"}, {"frequency_cm-1": 804, "symmetry": "Bu (⊥ b)", "relative_intensity": 30, "raman_active": false, "kinetic_energy": "O 75%, Al 25%", "motion": "stretches Al–O"}, {"frequency_cm-1": 805, "symmetry": "Bg", "relative_intensity": null, "raman_active": true, "kinetic_energy": "O 74%, Al 26%", "motion": "stretches Al–O"}, {"frequency_cm-1": 805, "symmetry": "Ag", "relative_intensity": null, "raman_active": true, "kinetic_energy": "O 74%, Al 26%", "motion": "stretches Al–O"}, {"frequency_cm-1": 819, "symmetry": "Bu (⊥ b)", "relative_intensity": 11, "raman_active": false, "kinetic_energy": "O 82%, Al 18%", "motion": "stretches Al–O"}, {"frequency_cm-1": 840, "symmetry": "Ag", "relative_intensity": null, "raman_active": true, "kinetic_energy": "O 90%", "motion": "stretches Al–O"}, {"frequency_cm-1": 846, "symmetry": "Bu (⊥ b)", "relative_intensity": 13, "raman_active": false, "kinetic_energy": "O 87%", "motion": "stretches Al–O"}, {"frequency_cm-1": 885, "symmetry": "Ag", "relative_intensity": null, "raman_active": true, "kinetic_energy": "O 78%, Al 22%", "motion": "stretches Al–O"}, {"frequency_cm-1": 909, "symmetry": "Ag", "relative_intensity": null, "raman_active": true, "kinetic_energy": "O 66%, Al 34%", "motion": "stretches Al–O"}, {"frequency_cm-1": 917, "symmetry": "Bu (⊥ b)", "relative_intensity": 0, "raman_active": false, "kinetic_energy": "O 71%, Al 29%", "motion": "stretches Al–O"}]}, "structure": {"cell": {"a": 9.663, "b": 5.623, "c": 13.546, "beta": 90.57}, "sites": [["Al", "4e", 0.25, 0.25, 0], ["Al", "4i", 0.0027, 0, 0.1224], ["Al", "4i", 0.1664, 0, 0.6609], ["Al", "4i", 0.3246, 0, 0.2072], ["Al", "4i", 0.3329, 0, 0.4528], ["Al", "4i", 0.348, 0, 0.8396], ["Al", "8j", 0.0791, 0.2445, 0.34], ["O", "4i", 0.0037, 0, 0.7418], ["O", "4i", 0.1638, 0, 0.4063], ["O", "4i", 0.177, 0, 0.9165], ["O", "4i", 0.3211, 0, 0.0791], ["O", "4i", 0.3361, 0, 0.5874], ["O", "4i", 0.4945, 0, 0.7475], ["O", "8j", 0.0846, 0.2477, 0.5938], ["O", "8j", 0.0953, 0.2509, 0.0862], ["O", "8j", 0.2394, 0.2711, 0.2544]], "relaxed_in": "r²SCAN", "starting_structure": "a calculated one from the Alexandria database"}, "ground_state": {"method": "r²SCAN", "program": "dft", "energy_above_hull_meV_per_atom": 53, "magnetic_order": "none"}, "notes_on_the_results": {"notes": ["The Born charges, as means over directions and each element's atoms, are 2.88 for Al and −1.92 for O. A line's dipole needn't follow from the mean Born charges, since their principal values run from −2.29 to −1.42 for O.", "The remaining notes are on the crystal's structure and ground state.", "The crystal lies 53 meV per atom above another structure of this formula, a measured one (COD 2300448) in space group R-3c."]}, "run_times": {"this_property": ["r²SCAN DFPT Γ-point phonons, permittivity and Born charges with their ground state (40 atoms, 32 k-points, further k-points of its own for the field's response): 59 s on 16 vCPUs (AMD EPYC)."]}}